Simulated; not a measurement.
{"material": "amorphous SiO₂/largely crystalline HfO₂ with an oxide layer of 75% Ge and 25% B", "family": "dipole layers between amorphous silica and largely crystalline hafnia", "design": {"dopant": "Ge", "codopant": "B", "share": 25}, "added_cations_1e14_per_cm2": {"B": 1.81, "Ge": 5.44}, "method": "Learned potentials made this structure. NEP89 quenched the two films, and PET-MAD relaxed them, and then, with every mass set to 25 u, melted the middle of the stack at 5000 K, held it at 3200 K for 4.5 ps, cooled it to 1400 K in 9 ps and then to 100 K, and relaxed it. r²SCAN at 500 eV (PAW, Γ point, dipole correction) then relaxed it for up to 12 steps, towards 0.12 eV/Å. Atoms tagged 0 stayed where the potentials put them, and those tagged 2 moved as one body. The undoped stacks' and crystalline oxides' values were calculated beforehand in the DFT code, with the same PAW files. A threshold shift is the vacuum step of a blank, which is the same stack with a layer of HfO₂, less this stack's.", "check_against_measurements": "This method missed its check: for six elements, differences between mean shifts were 0.32 V off, where 0.25 was allowed and predicting no change gives 0.44. That supports a large change's direction, and not its size. The other quantities are unchecked. No measured shift was compared for B. No measured shift was compared for Ge.", "limits": "There is no silicon channel, gate metal or fixed charge, and the layer was put at the interface by hand. The potentials have no explicit long-range electrostatics. PET-MAD's energies favour large dipoles more than r²SCAN's do, so it probably exaggerates differences between layers. The slab's free faces can set its gap. The melt's height is fixed by an assumed volume for each oxide, which the added thickness mostly repeats.", "note": "This is one small glass. Its step scatters from glass to glass by 0.6 to 1.2 V, depending on the layer, so only the mean of many is a prediction. A state's shares are as the DFT code divides it among the atoms, and another division would give other shares.", "zero_of_the_shifts": "The blank only adds HfO₂ to HfO₂, which should shift nothing, yet its vacuum step lies 0.26 ± 0.05 V from that of the stack with no layer, for an unknown cause. So the zero of these shifts is unsure by about that much, and those from the blank were mostly more negative than the measured ones. This layer's mean shift is negative from the blank and positive from the stack with no layer, so the calculation doesn't show which way it moves a threshold.", "threshold_shift_of_all_cells_V": {"mean": -0.161, "standard_error": 0.087, "cells": 124, "mean_from_the_stack_with_no_layer": 0.099}, "r2SCAN": {"vacuum_step_hafnia_less_silica_eV": -2.055, "slab_gap_eV": 3.897, "highest_filled_state_shares": {"O": 0.95, "Si": 0.03, "Hf": 0.01, "Ge": 0.01, "B": 0.0}, "lowest_empty_state_shares": {"O": 0.42, "Si": 0.0, "Hf": 0.57, "Ge": 0.01, "B": 0.0}, "threshold_shift_V": 0.555, "largest_force_left_eV_per_angstrom": 0.096, "dopants": {"B": {"effective_coordination_number": 2.97, "oxygen_bond_angstrom": 1.376, "share_of_its_oxygens_on_Si": 0.0, "share_of_its_oxygens_on_Hf": 1.0}, "Ge": {"effective_coordination_number": 4.15, "oxygen_bond_angstrom": 1.777, "share_of_its_oxygens_on_Si": 0.38, "share_of_its_oxygens_on_Hf": 0.58}}, "Si_O_Si_bridges": 41, "oxygens_on_one_Si": 14, "O_O_bonds": 0}, "structure_from_the_learned_potentials": {"cell_angstrom": [10.5, 10.5, 29.0], "elements": "O Si O O O O Si O O O Si O O O Si O O Si O Si O Si O O O Si O Si Si O Si Si O O O O Si O O O O O Si O O O O O Si Si Si Si O O O O O O O O Si O O Si Si Si O O Si O Si O O Hf O Hf Hf Hf Hf O Hf O Hf Hf O O Hf O Hf O Hf O Hf O O Hf O O O Hf O Hf O O O O O O O O O O Hf O O O O O O O O O O O Hf Hf Hf O Hf O O Hf O O O O Hf O Hf O Hf O O O Ge O Ge O Ge O Ge O Ge O O O O O O O O B O O B Ge O", "tags": "01010000100110100100010101110100001000111101111011010101101111101001001111221122122112121211222211111221222112212122211112221221111212111222212111111111111111111111111", "positions_angstrom": [[2.121, 7.28, 5.348], [6.339, 3.47, 12.037], [10.264, 1.556, 8.083], [6.147, 1.702, 15.121], [2.691, 8.242, 7.838], [8.355, 8.876, 6.903], [4.831, 10.38, 6.232], [0.05, 10.174, 6.123], [7.602, 6.424, 16.016], [6.27, 8.581, 8.471], [0.687, 0.964, 6.86], [2.324, 8.255, 12.105], [1.392, 2.399, 10.009], [10.127, 7.461, 5.72], [0.974, 9.189, 12.043], [0.096, 8.623, 8.135], [5.405, 4.219, 6.498], [5.07, 5.382, 10.335], [1.073, 3.748, 7.688], [0.381, 2.865, 8.843], [3.674, 9.359, 5.654], [9.277, 4.273, 11.045], [3.021, 3.514, 5.825], [8.023, 3.329, 15.377], [0.8, 4.905, 5.364], [0.774, 4.761, 13.196], [10.034, 5.643, 17.36], [2.148, 2.136, 13.994], [0.868, 6.426, 5.932], [8.898, 8.622, 14.94], [1.425, 3.586, 6.113], [3.498, 0.993, 8.455], [4.831, 1.484, 5.758], [4.603, 10.494, 7.825], [6.972, 0.051, 10.715], [6.742, 6.724, 6.741], [9.913, 8.779, 6.673], [4.023, 2.496, 8.057], [3.361, 0.822, 10.053], [1.649, 5.719, 12.224], [1.123, 10.322, 10.896], [2.117, 1.648, 12.425], [6.857, 8.356, 6.985], [3.743, 6.209, 10.771], [10.295, 3.869, 12.244], [9.701, 3.652, 9.613], [6.297, 5.964, 11.237], [1.055, 6.288, 7.551], [2.336, 6.821, 11.29], [6.358, 7.23, 12.244], [1.317, 7.613, 8.441], [8.999, 7.376, 11.264], [0.813, 2.128, 5.71], [5.702, 8.351, 11.274], [2.126, 0.716, 7.602], [3.587, 1.649, 14.507], [5.706, 10.154, 13.256], [6.137, 9.443, 5.989], [7.804, 3.786, 11.435], [1.471, 7.156, 9.956], [6.789, 0.4, 12.322], [1.795, 3.743, 13.953], [3.491, 9.208, 15.364], [5.452, 5.758, 7.112], [6.376, 3.28, 15.04], [3.242, 7.932, 6.32], [4.287, 6.706, 6.505], [6.26, 1.898, 12.221], [4.372, 2.923, 6.514], [5.309, 5.519, 8.718], [2.002, 1.196, 10.896], [9.35, 5.874, 10.864], [0.774, 9.876, 20.11], [0.823, 0.663, 16.82], [2.674, 3.455, 21.63], [4.424, 4.869, 22.116], [5.908, 7.886, 19.704], [8.092, 5.962, 18.12], [4.424, 10.116, 22.13], [6.178, 5.981, 21.836], [6.031, 0.643, 18.99], [9.673, 3.451, 21.634], [0.924, 4.866, 22.116], [2.653, 8.771, 19.493], [1.41, 6.894, 16.116], [2.674, 0.729, 21.834], [9.655, 8.603, 19.498], [4.423, 8.742, 23.602], [9.614, 1.21, 19.609], [7.92, 3.494, 23.589], [4.835, 0.181, 14.967], [10.361, 5.695, 14.189], [9.675, 2.2, 23.218], [2.673, 8.703, 21.646], [4.42, 3.497, 23.587], [0.925, 10.115, 22.13], [8.986, 7.926, 17.553], [6.006, 6.056, 18.361], [1.291, 4.739, 19.685], [9.944, 6.935, 15.652], [4.35, 2.119, 19.146], [7.926, 4.867, 22.12], [0.923, 6.301, 23.647], [6.481, 9.259, 18.303], [4.424, 1.058, 23.647], [6.171, 3.457, 21.632], [6.171, 8.704, 21.647], [4.106, 7.316, 19.974], [3.308, 4.811, 17.985], [0.924, 1.057, 23.648], [0.927, 3.495, 23.587], [2.541, 2.001, 17.634], [2.674, 7.448, 23.226], [9.746, 10.244, 18.158], [7.929, 6.301, 23.65], [9.674, 0.724, 21.839], [6.176, 0.729, 21.836], [2.234, 9.938, 17.825], [7.994, 4.675, 19.914], [4.571, 9.903, 19.944], [8.146, 10.18, 20.075], [9.675, 5.979, 21.832], [9.672, 8.7, 21.645], [4.424, 6.302, 23.646], [2.39, 3.105, 19.483], [7.922, 10.114, 22.132], [6.174, 2.205, 23.217], [9.941, 2.181, 17.628], [1.51, 6.021, 18.076], [0.907, 1.974, 19.86], [4.704, 6.645, 16.078], [2.675, 2.205, 23.216], [0.69, 9.28, 16.011], [2.673, 5.981, 21.831], [7.945, 7.457, 12.504], [7.762, 2.217, 19.697], [8.04, 9.565, 16.755], [7.924, 1.056, 23.652], [9.676, 7.447, 23.226], [0.924, 8.742, 23.602], [6.176, 7.45, 23.227], [2.928, 7.582, 17.828], [7.919, 8.741, 23.603], [7.78, 3.737, 17.879], [4.82, 5.319, 17.203], [7.973, 7.273, 19.711], [2.29, 8.57, 16.423], [7.408, 0.989, 17.42], [8.405, 2.34, 16.752], [6.161, 4.018, 13.592], [6.163, 7.288, 15.349], [5.695, 7.065, 13.686], [9.436, 10.118, 14.118], [4.709, 0.764, 17.312], [5.141, 3.871, 10.965], [10.274, 8.17, 11.774], [0.857, 7.466, 19.317], [5.504, 4.006, 16.244], [8.346, 8.136, 10.006], [9.177, 0.547, 15.654], [6.36, 9.024, 15.701], [3.829, 1.602, 17.922], [1.097, 1.521, 15.075], [0.52, 9.936, 13.418], [7.814, 3.514, 19.25], [6.806, 8.965, 10.051], [8.308, 0.226, 12.95]]}, "structure_after_r2SCAN": {"cell_angstrom": [10.5, 10.5, 29.0], "elements": "O Si O O O O Si O O O Si O O O Si O O Si O Si O Si O O O Si O Si Si O Si Si O O O O Si O O O O O Si O O O O O Si Si Si Si O O O O O O O O Si O O Si Si Si O O Si O Si O O Hf O Hf Hf Hf Hf O Hf O Hf Hf O O Hf O Hf O Hf O Hf O O Hf O O O Hf O Hf O O O O O O O O O O Hf O O O O O O O O O O O Hf Hf Hf O Hf O O Hf O O O O Hf O Hf O Hf O O O Ge O Ge O Ge O Ge O Ge O O O O O O O O B O O B Ge O", "tags": "01010000100110100100010101110100001000111101111011010101101111101001001111221122122112121211222211111221222112212122211112221221111212111222212111111111111111111111111", "positions_angstrom": [[2.121, 7.28, 5.348], [6.408, 3.575, 12.001], [10.264, 1.556, 8.083], [6.377, 1.763, 15.003], [2.691, 8.242, 7.838], [8.355, 8.876, 6.903], [4.831, 10.38, 6.232], [0.05, 10.174, 6.123], [7.736, 6.522, 15.906], [6.27, 8.581, 8.471], [0.687, 0.964, 6.86], [2.393, 8.337, 12.061], [1.432, 2.434, 9.981], [10.127, 7.461, 5.72], [1.048, 9.261, 11.981], [0.096, 8.623, 8.135], [5.405, 4.219, 6.498], [5.119, 5.474, 10.323], [1.073, 3.748, 7.688], [0.381, 2.865, 8.843], [3.674, 9.359, 5.654], [9.346, 4.37, 11.029], [3.021, 3.514, 5.825], [8.254, 3.394, 15.199], [0.8, 4.905, 5.364], [0.879, 4.856, 13.168], [10.33, 5.821, 17.21], [2.316, 2.229, 13.916], [0.868, 6.426, 5.932], [9.056, 8.769, 14.797], [1.425, 3.586, 6.113], [3.498, 0.993, 8.455], [4.831, 1.484, 5.758], [4.603, 10.494, 7.825], [7.058, 0.166, 10.58], [6.742, 6.724, 6.741], [9.913, 8.779, 6.673], [4.023, 2.496, 8.057], [3.412, 0.836, 10.053], [1.794, 5.762, 12.192], [1.155, 10.389, 10.835], [2.226, 1.723, 12.37], [6.857, 8.356, 6.985], [3.833, 6.352, 10.743], [10.364, 3.983, 12.234], [9.732, 3.683, 9.617], [6.386, 6.082, 11.139], [1.055, 6.288, 7.551], [2.413, 6.898, 11.261], [6.429, 7.335, 12.16], [1.317, 7.613, 8.441], [9.069, 7.463, 11.212], [0.813, 2.128, 5.71], [5.778, 8.475, 11.222], [2.126, 0.716, 7.602], [3.783, 1.783, 14.394], [5.892, 10.238, 13.148], [6.137, 9.443, 5.989], [7.867, 3.908, 11.41], [1.492, 7.182, 9.958], [6.91, 0.522, 12.181], [1.877, 3.812, 13.93], [3.691, 9.293, 15.166], [5.452, 5.758, 7.112], [6.598, 3.343, 14.953], [3.242, 7.932, 6.32], [4.287, 6.706, 6.505], [6.334, 1.999, 12.119], [4.372, 2.923, 6.514], [5.309, 5.519, 8.718], [2.056, 1.244, 10.861], [9.435, 5.966, 10.806], [1.029, 10.0, 19.902], [1.076, 0.652, 16.691], [2.949, 3.568, 21.426], [4.699, 4.983, 21.912], [6.2, 7.92, 19.536], [8.352, 6.042, 17.892], [4.699, 10.23, 21.925], [6.453, 6.095, 21.632], [6.302, 0.74, 18.844], [9.948, 3.565, 21.43], [1.199, 4.98, 21.912], [2.943, 8.87, 19.313], [1.788, 6.882, 15.924], [2.949, 0.843, 21.629], [9.924, 8.679, 19.302], [4.698, 8.856, 23.397], [9.892, 1.294, 19.412], [8.195, 3.607, 23.385], [5.023, 0.295, 14.84], [10.529, 5.861, 14.129], [9.95, 2.314, 23.014], [2.948, 8.817, 21.442], [4.696, 3.611, 23.383], [1.2, 10.228, 21.925], [9.203, 8.035, 17.363], [6.252, 6.094, 18.252], [1.544, 4.822, 19.534], [10.312, 7.207, 15.554], [4.633, 2.22, 18.956], [8.201, 4.98, 21.915], [1.199, 6.415, 23.443], [6.725, 9.34, 18.17], [4.7, 1.172, 23.442], [6.446, 3.57, 21.428], [6.447, 8.818, 21.442], [4.385, 7.413, 19.832], [3.563, 4.851, 17.876], [1.2, 1.17, 23.444], [1.202, 3.609, 23.383], [2.793, 2.034, 17.481], [2.949, 7.562, 23.021], [10.007, 10.304, 17.957], [8.205, 6.414, 23.446], [9.949, 0.837, 21.634], [6.451, 0.843, 21.632], [2.504, 9.97, 17.612], [8.262, 4.78, 19.724], [4.8, 10.036, 19.767], [8.42, 10.281, 19.877], [9.95, 6.093, 21.628], [9.947, 8.814, 21.44], [4.699, 6.416, 23.441], [2.659, 3.191, 19.3], [8.198, 10.228, 21.927], [6.45, 2.318, 23.012], [10.238, 2.231, 17.442], [1.776, 6.096, 17.937], [1.172, 2.078, 19.694], [4.888, 6.672, 15.971], [2.95, 2.319, 23.011], [0.896, 9.162, 15.897], [2.948, 6.095, 21.627], [8.011, 7.548, 12.444], [8.061, 2.33, 19.54], [8.201, 9.649, 16.594], [8.2, 1.169, 23.447], [9.951, 7.561, 23.021], [1.199, 8.856, 23.397], [6.451, 7.564, 23.023], [3.215, 7.632, 17.698], [8.194, 8.855, 23.399], [8.151, 3.818, 17.689], [5.071, 5.363, 17.098], [8.257, 7.35, 19.517], [2.587, 8.556, 16.251], [7.664, 1.084, 17.293], [8.7, 2.381, 16.545], [6.273, 4.112, 13.553], [6.315, 7.363, 15.222], [5.753, 7.146, 13.592], [9.528, 10.266, 13.951], [4.957, 0.814, 17.149], [5.171, 3.991, 11.0], [10.336, 8.249, 11.762], [1.136, 7.569, 19.153], [5.769, 4.019, 16.212], [8.424, 8.241, 9.961], [9.338, 0.676, 15.501], [6.512, 9.1, 15.58], [4.091, 1.668, 17.753], [1.308, 1.524, 14.974], [0.638, 10.038, 13.35], [8.125, 3.614, 19.06], [6.878, 9.056, 9.99], [8.459, 0.396, 12.759]]}, "run_times": ["melt and quench of 2 cells with the learned potential PET-MAD, 64 runs (167 atoms): 2,628 to 5,734 s each on 4 vCPUs (AMD EPYC, Intel Xeon).", "r²SCAN relaxation, 127 runs (167 atoms): 89 to 947 s each on 16 vCPUs (AMD EPYC, Intel Xeon).", "HSE06 single point, 4 runs (167 atoms): 550 to 1,149 s each on 16 vCPUs (AMD EPYC, Intel Xeon)."]}